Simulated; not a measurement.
{"formula": "La3Cu2Au", "space_group": "P-3m1", "property": "Mössbauer parameters", "of": {"nucleus": "197Au"}, "method": {"name": "r²SCAN", "program": "dft", "known_error": "Those of linear gold(I) were 11 to 38% too small, and those of square-planar gold(III) up to 1.9 mm/s off, most of all where the measured one is near zero."}, "notes": ["Spin–orbit coupling is left out, which can move the gradients at and beside Au. In our tests it moved some heavy elements' by next to nothing, and Bi's in Bi₂Se₃ by over half.", "The line was fitted to shifts from −1.47 to +2.45 mm/s, so one outside that range may be further off."], "structure": {"cell": {"a": 5.216, "c": 6.453}, "sites": [["La", "1a", 0, 0, 0], ["La", "2d", "1/3", "2/3", 0.328], ["Cu", "2d", "1/3", "2/3", 0.8524], ["Au", "1b", 0, 0, 0.5]], "relaxed_in": "r²SCAN", "starting_structure": "a calculated one from the Alexandria database"}, "values": {"sites": {"Au": {"isomer_shift_mm_per_s": null, "quadrupole_splitting_mm_per_s": 0.12, "Vzz_1e21_V_per_m2": 1.11, "asymmetry": 0, "Vzz_axis": "along c (towards a neighbouring La)"}}}, "ground_state": {"method": "r²SCAN", "program": "dft", "energy_above_hull_meV_per_atom": 63, "magnetic_order": "none"}, "notes_on_the_results": {"notes": ["The parameters are for atoms at rest. Velocities are for the γ ray of 77.3 keV. The splitting has the sign of eQVzz, for the ground level's tabulated quadrupole moment Q of +547 mb (Stone, IAEA, INDC(NDS)-0833, 2021).", "At Au the isomer shift comes out as +6.95 mm/s.", "At Au, a coarser mesh of k-points changes the quadrupole splitting by 0.01 mm/s.", "By Löwdin's projections in the DFT code, Au's d orbitals hold 9.56 electrons, and dxy + dx²−y² − (dxz + dyz)/2 − dz² is 0.00, with z along the axis of Vzz. These counts move charge from anions to cations, so they compare only between sites with like neighbours, and to about 0.03 electron. A positive imbalance makes Vzz more positive, but uneven p orbitals, which aren't counted, often outweigh it.", "The isomer shift is against a source in Pt, from the density at the nucleus by a straight line that is fitted to the measured shifts of 12 sites. It misses those by nearly a fifth of their range, so the shift isn't given as a value."]}, "run_times": {"this_property": ["r²SCAN single point with electric field gradients (6 atoms, 3,159 k-points): 62 s on 4 vCPUs (Intel Xeon).", "r²SCAN single point with electric field gradients on a coarser k-mesh as a check (6 atoms, 1,152 k-points): 45 s on 4 vCPUs (Intel Xeon).", "r²SCAN single point (6 atoms, 800 k-points): 16 s on 4 vCPUs (AMD EPYC).", "Together these used 8.2 vCPU-minutes."]}}